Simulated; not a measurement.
{"material": "amorphous TaYO₄ on 4H-SiC", "family": "amorphous insulators on GaN and silicon carbide", "design": {"channel": "4H-SiC", "host": "Y", "guest": "Ta", "share": 0.5, "nitrogen": 0}, "what": "one periodic stack of amorphous TaYO₄ and 4H-SiC(0001), with two interfaces", "formula": "Ta15Y15C120H24O72Si120", "method": "Quenched from the melt with the learned potential PET-MAD, and partly relaxed in r²SCAN with the channel's inner planes held. The barriers use this stack's line-up, HSE06 edges for the channel, and dielectric-dependent PBE0 edges for the vibrating glass. The channel is two mirrored halves, whose backs are capped with hydrogen and face each other across a gap.", "check_against_measurements": {"summary": "Barriers for holes were compared with 18 photoemission values from three groups, mostly of simple oxides on GaN. A change of insulator within one group's values was 0.63 eV off, against 1.03 eV for predicting no change, but among the metal oxides alone it was hardly better than predicting no change. Barriers for electrons failed the same check (1.6 eV off, no better than no change), and oxynitrides, the interface's own dipole and the other properties are unchecked.", "properties": {"barrier for holes": {"bar": "missed, with an error in a change of 0.63 eV, where 0.5 was allowed and predicting no change gives 1.03", "least_change_taken_as_resolved": "0.65 eV"}}, "failed": {"barrier for electrons": "an error in a change of 1.63 eV, against a bar of 0.50 and 1.60 for predicting no change"}}, "known_limit": "Against 12 measured cases on GaN and SiC, ten of this method's conduction edges were within about 0.8 eV, as often high as low. MgO's was about 3 eV too low, and that of an oxide of Al and Ti 1.5 eV too high. So a change in the barrier for electrons between insulators was no better than predicting none.", "caveats": ["By our own rule, a cell is partly crystallised if its cations' strongest Bragg peak is over half a perfect crystal's. Glassy ones have 0.15 to 0.4 of it, and some lie between.", "The hybrid's gaps of these glasses can miss those of real films by about 2 eV either way. Silica's is 9.9 eV against a measured 8.9 (Afanas'ev and Stesmans, 2000), and MgO's barriers on GaN are 2.3 eV for holes and 0.1 for electrons, against a measured 1.2 and 2.8 (Supardan and colleagues, 2019)."], "quench_ps": 13.8, "partly_crystallised": false, "strongest_bragg_peak_of_the_cations": 0.238, "barriers_ev": {"electrons": 0.5, "holes": 2.296}, "r2scan_gap_at_one_k_point_ev": 2.148, "largest_force_left_ev_angstrom": 0.086, "structure_from_learned_potential": {"lattice_angstrom": [[9.228, 5.328, 0.0], [-9.228, 5.328, 0.0], [0.0, 0.0, 44.979]], "sites_fractional": [["Si", 0.0073, 0.5074, 0.6107], ["Si", 0.1724, 0.8381, 0.6094], ["Si", 0.0045, 0.004, 0.6079], ["Si", 0.17, 0.3344, 0.6072], ["Si", 0.3402, 0.6707, 0.6092], ["Si", 0.3334, 0.1693, 0.6086], ["Si", 0.5042, 0.5045, 0.6096], ["Si", 0.674, 0.8411, 0.6097], ["Si", 0.5045, 0.0034, 0.6097], ["Si", 0.6704, 0.3349, 0.6112], ["Si", 0.8416, 0.6714, 0.6104], ["Si", 0.8397, 0.1717, 0.6082], ["C", 0.1722, 0.6716, 0.5957], ["C", 0.337, 0.0037, 0.5954], ["C", 0.1688, 0.1681, 0.5938], ["C", 0.3378, 0.5023, 0.5951], ["C", 0.5062, 0.8373, 0.5955], ["C", 0.5036, 0.3364, 0.5965], ["C", 0.6726, 0.6712, 0.5969], ["C", 0.8386, 0.0042, 0.5945], ["C", 0.6713, 0.1704, 0.5957], ["C", 0.8372, 0.503, 0.5966], ["C", 0.0046, 0.8366, 0.5954], ["C", 0.0049, 0.3398, 0.5955], ["Si", 0.1673, 0.6676, 0.5536], ["Si", 0.3337, 0.0003, 0.5534], ["Si", 0.1668, 0.1665, 0.5525], ["Si", 0.3343, 0.5004, 0.5532], ["Si", 0.5012, 0.8342, 0.5535], ["Si", 0.5008, 0.3339, 0.5538], ["Si", 0.6677, 0.6674, 0.5539], ["Si", 0.8338, 0.0005, 0.5529], ["Si", 0.6673, 0.1674, 0.5536], ["Si", 0.8339, 0.5004, 0.554], ["Si", 0.0006, 0.8335, 0.5533], ["Si", 0.0005, 0.3348, 0.5533], ["C", 0.1667, 0.5, 0.5394], ["C", 0.3333, 0.8333, 0.5394], ["C", 0.1667, 1.0, 0.5394], ["C", 0.3333, 0.3333, 0.5394], ["C", 0.5, 0.6667, 0.5394], ["C", 0.5, 0.1667, 0.5394], ["C", 0.6667, 0.5, 0.5394], ["C", 0.8333, 0.8333, 0.5394], ["C", 0.6667, 1.0, 0.5394], ["C", 0.8333, 0.3333, 0.5394], ["C", 0.0, 0.6667, 0.5394], ["C", 0.0, 0.1667, 0.5394], ["Si", 0.1667, 0.5, 0.4973], ["Si", 0.3333, 0.8333, 0.4973], ["Si", 0.1667, 1.0, 0.4973], ["Si", 0.3333, 0.3333, 0.4973], ["Si", 0.5, 0.6667, 0.4973], ["Si", 0.5, 0.1667, 0.4973], ["Si", 0.6667, 0.5, 0.4973], ["Si", 0.8333, 0.8333, 0.4973], ["Si", 0.6667, 1.0, 0.4973], ["Si", 0.8333, 0.3333, 0.4973], ["Si", 0.0, 0.6667, 0.4973], ["Si", 0.0, 0.1667, 0.4973], ["C", 0.1667, 0.6667, 0.4833], ["C", 0.3333, 0.0, 0.4833], ["C", 0.1667, 0.1667, 0.4833], ["C", 0.3333, 0.5, 0.4833], ["C", 0.5, 0.8333, 0.4833], ["C", 0.5, 0.3333, 0.4833], ["C", 0.6667, 0.6667, 0.4833], ["C", 0.8333, 0.0, 0.4833], ["C", 0.6667, 0.1667, 0.4833], ["C", 0.8333, 0.5, 0.4833], ["C", 0.0, 0.8333, 0.4833], ["C", 0.0, 0.3333, 0.4833], ["Si", 0.1667, 0.6667, 0.4413], ["Si", 0.3333, 0.0, 0.4413], ["Si", 0.1667, 0.1667, 0.4413], ["Si", 0.3333, 0.5, 0.4413], ["Si", 0.5, 0.8333, 0.4413], ["Si", 0.5, 0.3333, 0.4413], ["Si", 0.6667, 0.6667, 0.4413], ["Si", 0.8333, 0.0, 0.4413], ["Si", 0.6667, 0.1667, 0.4413], ["Si", 0.8333, 0.5, 0.4413], ["Si", 0.0, 0.8333, 0.4413], ["Si", 0.0, 0.3333, 0.4413], ["C", 1.0, 0.5, 0.4275], ["C", 0.1667, 0.8333, 0.4275], ["C", 0.0, 0.0, 0.4275], ["C", 0.1667, 0.3333, 0.4275], ["C", 0.3333, 0.6667, 0.4275], ["C", 0.3333, 0.1667, 0.4275], ["C", 0.5, 0.5, 0.4275], ["C", 0.6667, 0.8333, 0.4275], ["C", 0.5, 1.0, 0.4275], ["C", 0.6667, 0.3333, 0.4275], ["C", 0.8333, 0.6667, 0.4275], ["C", 0.8333, 0.1667, 0.4275], ["Si", 1.0, 0.5, 0.3853], ["Si", 0.1667, 0.8333, 0.3853], ["Si", 0.0, 0.0, 0.3853], ["Si", 0.1667, 0.3333, 0.3853], ["Si", 0.3333, 0.6667, 0.3853], ["Si", 0.3333, 0.1667, 0.3853], ["Si", 0.5, 0.5, 0.3853], ["Si", 0.6667, 0.8333, 0.3853], ["Si", 0.5, 1.0, 0.3853], ["Si", 0.6667, 0.3333, 0.3853], ["Si", 0.8333, 0.6667, 0.3853], ["Si", 0.8333, 0.1667, 0.3853], ["C", 0.1667, 0.6667, 0.3713], ["C", 0.3333, 0.0, 0.3713], ["C", 0.1667, 0.1667, 0.3713], ["C", 0.3333, 0.5, 0.3713], ["C", 0.5, 0.8333, 0.3713], ["C", 0.5, 0.3333, 0.3713], ["C", 0.6667, 0.6667, 0.3713], ["C", 0.8333, 0.0, 0.3713], ["C", 0.6667, 0.1667, 0.3713], ["C", 0.8333, 0.5, 0.3713], ["C", 0.0, 0.8333, 0.3713], ["C", 0.0, 0.3333, 0.3713], ["H", 0.1667, 0.6667, 0.3475], ["H", 0.3333, 0.0, 0.3475], ["H", 0.1667, 0.1667, 0.3475], ["H", 0.3333, 0.5, 0.3475], ["H", 0.5, 0.8333, 0.3475], ["H", 0.5, 0.3333, 0.3475], ["H", 0.6667, 0.6667, 0.3475], ["H", 0.8333, 0.0, 0.3475], ["H", 0.6667, 0.1667, 0.3475], ["H", 0.8333, 0.5, 0.3475], ["H", 0.0, 0.8333, 0.3475], ["H", 0.0, 0.3333, 0.3475], ["Si", 0.0017, 0.5059, 0.9997], ["Si", 0.1709, 0.842, 0.998], ["Si", 0.9986, 0.0044, 0.0006], ["Si", 0.1658, 0.3387, 0.9999], ["Si", 0.3328, 0.6679, 0.0003], ["Si", 0.3335, 0.172, 0.9989], ["Si", 0.501, 0.5021, 0.0005], ["Si", 0.6644, 0.8308, 0.9999], ["Si", 0.4997, 0.0006, 0.0006], ["Si", 0.6663, 0.3351, 0.9978], ["Si", 0.8368, 0.6688, 0.9979], ["Si", 0.8258, 0.163, 0.9997], ["C", 0.1681, 0.6723, 0.0134], ["C", 0.3347, 0.0044, 0.0136], ["C", 0.1665, 0.1715, 0.0136], ["C", 0.3332, 0.5018, 0.0143], ["C", 0.4997, 0.8335, 0.014], ["C", 0.5011, 0.3357, 0.0134], ["C", 0.6697, 0.6682, 0.0134], ["C", 0.8295, 0.9992, 0.0141], ["C", 0.6646, 0.1685, 0.0138], ["C", 0.8334, 0.5018, 0.013], ["C", 0.0016, 0.8366, 0.0129], ["C", 0.996, 0.3338, 0.013], ["Si", 0.1668, 0.6681, 0.0556], ["Si", 0.3333, 0.0006, 0.0556], ["Si", 0.167, 0.1677, 0.0557], ["Si", 0.3332, 0.5, 0.0561], ["Si", 0.4999, 0.8332, 0.056], ["Si", 0.5004, 0.3335, 0.0555], ["Si", 0.6678, 0.6671, 0.0557], ["Si", 0.8324, 0.9996, 0.056], ["Si", 0.6663, 0.1674, 0.0558], ["Si", 0.8331, 0.5003, 0.0553], ["Si", 0.0003, 0.8335, 0.0553], ["Si", 0.9989, 0.3332, 0.0556], ["C", 0.1667, 0.5, 0.0699], ["C", 0.3333, 0.8333, 0.0699], ["C", 0.1667, 1.0, 0.0699], ["C", 0.3333, 0.3333, 0.0699], ["C", 0.5, 0.6667, 0.0699], ["C", 0.5, 0.1667, 0.0699], ["C", 0.6667, 0.5, 0.0699], ["C", 0.8333, 0.8333, 0.0699], ["C", 0.6667, 1.0, 0.0699], ["C", 0.8333, 0.3333, 0.0699], ["C", 0.0, 0.6667, 0.0699], ["C", 0.0, 0.1667, 0.0699], ["Si", 0.1667, 0.5, 0.112], ["Si", 0.3333, 0.8333, 0.112], ["Si", 0.1667, 1.0, 0.112], ["Si", 0.3333, 0.3333, 0.112], ["Si", 0.5, 0.6667, 0.112], ["Si", 0.5, 0.1667, 0.112], ["Si", 0.6667, 0.5, 0.112], ["Si", 0.8333, 0.8333, 0.112], ["Si", 0.6667, 1.0, 0.112], ["Si", 0.8333, 0.3333, 0.112], ["Si", 0.0, 0.6667, 0.112], ["Si", 0.0, 0.1667, 0.112], ["C", 0.1667, 0.6667, 0.126], ["C", 0.3333, 0.0, 0.126], ["C", 0.1667, 0.1667, 0.126], ["C", 0.3333, 0.5, 0.126], ["C", 0.5, 0.8333, 0.126], ["C", 0.5, 0.3333, 0.126], ["C", 0.6667, 0.6667, 0.126], ["C", 0.8333, 0.0, 0.126], ["C", 0.6667, 0.1667, 0.126], ["C", 0.8333, 0.5, 0.126], ["C", 0.0, 0.8333, 0.126], ["C", 0.0, 0.3333, 0.126], ["Si", 0.1667, 0.6667, 0.1679], ["Si", 0.3333, 0.0, 0.1679], ["Si", 0.1667, 0.1667, 0.1679], ["Si", 0.3333, 0.5, 0.1679], ["Si", 0.5, 0.8333, 0.1679], ["Si", 0.5, 0.3333, 0.1679], ["Si", 0.6667, 0.6667, 0.1679], ["Si", 0.8333, 0.0, 0.1679], ["Si", 0.6667, 0.1667, 0.1679], ["Si", 0.8333, 0.5, 0.1679], ["Si", 0.0, 0.8333, 0.1679], ["Si", 0.0, 0.3333, 0.1679], ["C", 1.0, 0.5, 0.1818], ["C", 0.1667, 0.8333, 0.1818], ["C", 0.0, 0.0, 0.1818], ["C", 0.1667, 0.3333, 0.1818], ["C", 0.3333, 0.6667, 0.1818], ["C", 0.3333, 0.1667, 0.1818], ["C", 0.5, 0.5, 0.1818], ["C", 0.6667, 0.8333, 0.1818], ["C", 0.5, 1.0, 0.1818], ["C", 0.6667, 0.3333, 0.1818], ["C", 0.8333, 0.6667, 0.1818], ["C", 0.8333, 0.1667, 0.1818], ["Si", 1.0, 0.5, 0.2239], ["Si", 0.1667, 0.8333, 0.2239], ["Si", 0.0, 0.0, 0.2239], ["Si", 0.1667, 0.3333, 0.2239], ["Si", 0.3333, 0.6667, 0.2239], ["Si", 0.3333, 0.1667, 0.2239], ["Si", 0.5, 0.5, 0.2239], ["Si", 0.6667, 0.8333, 0.2239], ["Si", 0.5, 1.0, 0.2239], ["Si", 0.6667, 0.3333, 0.2239], ["Si", 0.8333, 0.6667, 0.2239], ["Si", 0.8333, 0.1667, 0.2239], ["C", 0.1667, 0.6667, 0.2379], ["C", 0.3333, 0.0, 0.2379], ["C", 0.1667, 0.1667, 0.2379], ["C", 0.3333, 0.5, 0.2379], ["C", 0.5, 0.8333, 0.2379], ["C", 0.5, 0.3333, 0.2379], ["C", 0.6667, 0.6667, 0.2379], ["C", 0.8333, 0.0, 0.2379], ["C", 0.6667, 0.1667, 0.2379], ["C", 0.8333, 0.5, 0.2379], ["C", 0.0, 0.8333, 0.2379], ["C", 0.0, 0.3333, 0.2379], ["H", 0.1667, 0.6667, 0.2617], ["H", 0.3333, 0.0, 0.2617], ["H", 0.1667, 0.1667, 0.2617], ["H", 0.3333, 0.5, 0.2617], ["H", 0.5, 0.8333, 0.2617], ["H", 0.5, 0.3333, 0.2617], ["H", 0.6667, 0.6667, 0.2617], ["H", 0.8333, 0.0, 0.2617], ["H", 0.6667, 0.1667, 0.2617], ["H", 0.8333, 0.5, 0.2617], ["H", 0.0, 0.8333, 0.2617], ["H", 0.0, 0.3333, 0.2617], ["Ta", 0.6326, 0.2308, 0.7539], ["O", 0.0057, 0.0047, 0.6453], ["O", 0.5115, 0.8046, 0.9156], ["Y", 0.2247, 0.8576, 0.7468], ["O", 0.1764, 0.6541, 0.9058], ["O", 0.7808, 0.3998, 0.7336], ["Y", 0.6184, 0.1987, 0.8667], ["Y", 0.211, 0.6138, 0.6813], ["O", 0.5275, 0.5453, 0.8385], ["Ta", 0.0188, 0.8443, 0.6743], ["O", 0.6723, 0.3367, 0.9617], ["O", 0.7675, 0.9104, 0.7489], ["O", 0.5059, 0.5169, 0.9644], ["O", 0.3102, 0.3303, 0.8005], ["O", 0.0084, 0.4484, 0.7047], ["O", 0.157, 0.0218, 0.7588], ["O", 0.8704, 0.872, 0.6945], ["O", 0.733, 0.4141, 0.8828], ["O", 0.2807, 0.4357, 0.6917], ["O", 0.9228, 0.0697, 0.7971], ["Y", 0.0129, 0.8668, 0.9337], ["O", 0.3337, 0.829, 0.7058], ["O", 0.6738, 0.3368, 0.6474], ["O", 0.3266, 0.6557, 0.9637], ["O", 0.7745, 0.715, 0.7819], ["Ta", 0.9064, 0.2471, 0.8054], ["Y", 0.5582, 0.8911, 0.7303], ["Y", 0.7555, 0.7113, 0.7336], ["O", 0.4377, 0.8992, 0.7683], ["Ta", 0.3373, 0.4671, 0.8278], ["O", 0.0851, 0.3856, 0.8211], ["Y", 0.9952, 0.1796, 0.9333], ["O", 0.5049, 0.9944, 0.9639], ["O", 0.9992, 0.7107, 0.7033], ["Ta", 0.1317, 0.754, 0.8775], ["O", 0.5128, 0.255, 0.7784], ["Ta", 0.7732, 0.864, 0.8041], ["O", 0.5954, 0.0945, 0.9094], ["Ta", 0.1719, 0.521, 0.9349], ["O", 0.3287, 0.5083, 0.9164], ["O", 0.2785, 0.7867, 0.8494], ["Ta", 0.9789, 0.436, 0.7459], ["O", 0.5392, 0.6724, 0.7136], ["Ta", 0.6498, 0.981, 0.9333], ["O", 0.345, 0.6666, 0.6447], ["Y", 0.7507, 0.6167, 0.8652], ["Y", 0.9966, 0.0845, 0.7467], ["O", 0.8499, 0.6706, 0.9613], ["O", 0.8053, 0.1369, 0.9632], ["O", 0.4022, 0.2949, 0.6942], ["O", 0.3155, 0.1678, 0.645], ["Ta", 0.832, 0.0202, 0.672], ["Y", 0.3879, 0.0633, 0.9325], ["O", 0.7888, 0.201, 0.837], ["Y", 0.0952, 0.6062, 0.8114], ["O", 0.898, 0.4175, 0.7883], ["O", 0.1815, 0.8637, 0.9614], ["Ta", 0.4132, 0.8668, 0.8117], ["Y", 0.8326, 0.4736, 0.6796], ["O", 0.0174, 0.5213, 0.963], ["O", 0.4731, 0.0526, 0.8262], ["O", 0.9876, 0.6565, 0.8468], ["O", 0.6426, 0.6254, 0.9072], ["O", 0.5179, 0.107, 0.7239], ["O", 0.7352, 0.1525, 0.7711], ["O", 0.9922, 0.0131, 0.9646], ["O", 0.2233, 0.8444, 0.7969], ["O", 0.8524, 0.1651, 0.6445], ["O", 0.0156, 0.519, 0.6471], ["O", 0.1579, 0.3551, 0.9633], ["O", 0.7141, 0.0379, 0.6981], ["O", 0.3338, 0.1762, 0.9631], ["O", 0.1183, 0.6214, 0.7567], ["O", 0.6713, 0.5283, 0.7004], ["O", 0.1889, 0.0576, 0.8421], ["O", 0.0254, 0.1572, 0.6959], ["O", 0.0308, 0.3006, 0.7575], ["Ta", 0.2404, 0.1656, 0.8761], ["O", 0.2091, 0.9325, 0.8981], ["O", 0.0005, 0.3764, 0.9166], ["Y", 0.4046, 0.0596, 0.6795], ["O", 0.1664, 0.8448, 0.6466], ["O", 0.8057, 0.0055, 0.9119], ["O", 0.8671, 0.6858, 0.6474], ["Ta", 0.5159, 0.6383, 0.9322], ["Y", 0.2976, 0.1131, 0.7995], ["O", 0.3273, 0.6376, 0.8117], ["O", 0.5079, 0.5155, 0.6468], ["O", 0.1765, 0.0207, 0.6916], ["Ta", 0.2082, 0.2274, 0.6758], ["O", 0.258, 0.3408, 0.8625], ["O", 0.6989, 0.8658, 0.646], ["O", 0.1692, 0.3145, 0.6432], ["O", 0.1038, 0.0945, 0.9066], ["O", 0.5003, 0.0073, 0.6452], ["Ta", 0.4915, 0.5063, 0.6882], ["O", 0.8185, 0.8256, 0.8402], ["Y", 0.8271, 0.479, 0.9291], ["O", 0.6483, 0.8203, 0.9628], ["O", 0.941, 0.695, 0.9007], ["O", 0.5996, 0.8666, 0.8102], ["O", 0.4231, 0.2031, 0.8883]]}, "structure_after_r2scan": {"lattice_angstrom": [[9.228, 5.328, 0.0], [-9.228, 5.328, 0.0], [0.0, 0.0, 44.979]], "sites_fractional": [["Si", 0.0044, 0.5035, 0.6106], ["Si", 0.1696, 0.8349, 0.6098], ["Si", 0.0018, 0.0009, 0.6082], ["Si", 0.1678, 0.3311, 0.6076], ["Si", 0.3376, 0.6676, 0.6095], ["Si", 0.3312, 0.1656, 0.6087], ["Si", 0.5014, 0.5009, 0.6096], ["Si", 0.6708, 0.8374, 0.6097], ["Si", 0.5027, 0.0005, 0.6098], ["Si", 0.6677, 0.3317, 0.6107], ["Si", 0.838, 0.6675, 0.61], ["Si", 0.8365, 0.1686, 0.6086], ["C", 0.1698, 0.669, 0.596], ["C", 0.3349, 0.0006, 0.5956], ["C", 0.1668, 0.1653, 0.5941], ["C", 0.3353, 0.4995, 0.5953], ["C", 0.5036, 0.8343, 0.5956], ["C", 0.5008, 0.3335, 0.5964], ["C", 0.6699, 0.6681, 0.597], ["C", 0.8363, 0.0017, 0.5948], ["C", 0.6691, 0.1674, 0.5956], ["C", 0.8353, 0.5004, 0.5964], ["C", 0.0022, 0.834, 0.5956], ["C", 0.0026, 0.3362, 0.5957], ["Si", 0.1671, 0.6672, 0.5537], ["Si", 0.3334, 0.9997, 0.5535], ["Si", 0.1665, 0.166, 0.5527], ["Si", 0.3338, 0.4998, 0.5533], ["Si", 0.5008, 0.8336, 0.5536], ["Si", 0.5001, 0.3332, 0.5538], ["Si", 0.6672, 0.6668, 0.5539], ["Si", 0.8335, 0.0002, 0.5531], ["Si", 0.667, 0.1667, 0.5536], ["Si", 0.8337, 0.5, 0.5539], ["Si", 0.0004, 0.8332, 0.5534], ["Si", 0.0002, 0.3341, 0.5534], ["C", 0.1667, 0.5, 0.5394], ["C", 0.3333, 0.8333, 0.5394], ["C", 0.1667, 1.0, 0.5394], ["C", 0.3333, 0.3333, 0.5394], ["C", 0.5, 0.6667, 0.5394], ["C", 0.5, 0.1667, 0.5394], ["C", 0.6667, 0.5, 0.5394], ["C", 0.8333, 0.8333, 0.5394], ["C", 0.6667, 1.0, 0.5394], ["C", 0.8333, 0.3333, 0.5394], ["C", 0.0, 0.6667, 0.5394], ["C", 0.0, 0.1667, 0.5394], ["Si", 0.1667, 0.5, 0.4973], ["Si", 0.3333, 0.8333, 0.4973], ["Si", 0.1667, 1.0, 0.4973], ["Si", 0.3333, 0.3333, 0.4973], ["Si", 0.5, 0.6667, 0.4973], ["Si", 0.5, 0.1667, 0.4973], ["Si", 0.6667, 0.5, 0.4973], ["Si", 0.8333, 0.8333, 0.4973], ["Si", 0.6667, 1.0, 0.4973], ["Si", 0.8333, 0.3333, 0.4973], ["Si", 0.0, 0.6667, 0.4973], ["Si", 0.0, 0.1667, 0.4973], ["C", 0.1667, 0.6667, 0.4833], ["C", 0.3333, 0.0, 0.4833], ["C", 0.1667, 0.1667, 0.4833], ["C", 0.3333, 0.5, 0.4833], ["C", 0.5, 0.8333, 0.4833], ["C", 0.5, 0.3333, 0.4833], ["C", 0.6667, 0.6667, 0.4833], ["C", 0.8333, 0.0, 0.4833], ["C", 0.6667, 0.1667, 0.4833], ["C", 0.8333, 0.5, 0.4833], ["C", 0.0, 0.8333, 0.4833], ["C", 0.0, 0.3333, 0.4833], ["Si", 0.1667, 0.6667, 0.4413], ["Si", 0.3333, 0.0, 0.4413], ["Si", 0.1667, 0.1667, 0.4413], ["Si", 0.3333, 0.5, 0.4413], ["Si", 0.5, 0.8333, 0.4413], ["Si", 0.5, 0.3333, 0.4413], ["Si", 0.6667, 0.6667, 0.4413], ["Si", 0.8333, 0.0, 0.4413], ["Si", 0.6667, 0.1667, 0.4413], ["Si", 0.8333, 0.5, 0.4413], ["Si", 0.0, 0.8333, 0.4413], ["Si", 0.0, 0.3333, 0.4413], ["C", 1.0, 0.5, 0.4275], ["C", 0.1667, 0.8333, 0.4275], ["C", 0.0, 0.0, 0.4275], ["C", 0.1667, 0.3333, 0.4275], ["C", 0.3333, 0.6667, 0.4275], ["C", 0.3333, 0.1667, 0.4275], ["C", 0.5, 0.5, 0.4275], ["C", 0.6667, 0.8333, 0.4275], ["C", 0.5, 1.0, 0.4275], ["C", 0.6667, 0.3333, 0.4275], ["C", 0.8333, 0.6667, 0.4275], ["C", 0.8333, 0.1667, 0.4275], ["Si", 1.0, 0.5, 0.3853], ["Si", 0.1667, 0.8333, 0.3853], ["Si", 0.0, 0.0, 0.3853], ["Si", 0.1667, 0.3333, 0.3853], ["Si", 0.3333, 0.6667, 0.3853], ["Si", 0.3333, 0.1667, 0.3853], ["Si", 0.5, 0.5, 0.3853], ["Si", 0.6667, 0.8333, 0.3853], ["Si", 0.5, 1.0, 0.3853], ["Si", 0.6667, 0.3333, 0.3853], ["Si", 0.8333, 0.6667, 0.3853], ["Si", 0.8333, 0.1667, 0.3853], ["C", 0.1667, 0.6667, 0.3713], ["C", 0.3333, 0.0, 0.3713], ["C", 0.1667, 0.1667, 0.3713], ["C", 0.3333, 0.5, 0.3713], ["C", 0.5, 0.8333, 0.3713], ["C", 0.5, 0.3333, 0.3713], ["C", 0.6667, 0.6667, 0.3713], ["C", 0.8333, 0.0, 0.3713], ["C", 0.6667, 0.1667, 0.3713], ["C", 0.8333, 0.5, 0.3713], ["C", 0.0, 0.8333, 0.3713], ["C", 0.0, 0.3333, 0.3713], ["H", 0.1667, 0.6667, 0.3475], ["H", 0.3333, 0.0, 0.3475], ["H", 0.1667, 0.1667, 0.3475], ["H", 0.3333, 0.5, 0.3475], ["H", 0.5, 0.8333, 0.3475], ["H", 0.5, 0.3333, 0.3475], ["H", 0.6667, 0.6667, 0.3475], ["H", 0.8333, 0.0, 0.3475], ["H", 0.6667, 0.1667, 0.3475], ["H", 0.8333, 0.5, 0.3475], ["H", 0.0, 0.8333, 0.3475], ["H", 0.0, 0.3333, 0.3475], ["Si", 0.9989, 0.5022, 0.0002], ["Si", 0.1676, 0.838, 0.9984], ["Si", 0.9959, 0.9996, 0.0007], ["Si", 0.1632, 0.3345, 0.0002], ["Si", 0.3298, 0.6643, 0.0005], ["Si", 0.3319, 0.1687, 0.999], ["Si", 0.4983, 0.4991, 0.0006], ["Si", 0.6618, 0.8278, 0.0001], ["Si", 0.4972, 0.9976, 0.001], ["Si", 0.6644, 0.3317, 0.9986], ["Si", 0.833, 0.6636, 0.9985], ["Si", 0.8239, 0.1598, 0.0], ["C", 0.1658, 0.6693, 0.0134], ["C", 0.3323, 0.0012, 0.0137], ["C", 0.1643, 0.1677, 0.0134], ["C", 0.3309, 0.4987, 0.0143], ["C", 0.4971, 0.8304, 0.014], ["C", 0.4991, 0.3333, 0.0134], ["C", 0.667, 0.6652, 0.0135], ["C", 0.8279, 0.9963, 0.0141], ["C", 0.6629, 0.1653, 0.014], ["C", 0.8314, 0.4985, 0.0134], ["C", 0.9987, 0.8327, 0.0131], ["C", 0.9941, 0.3309, 0.0131], ["Si", 0.1666, 0.6677, 0.0557], ["Si", 0.3329, 0.0001, 0.0557], ["Si", 0.1666, 0.1671, 0.0556], ["Si", 0.3327, 0.4994, 0.0561], ["Si", 0.4994, 0.8325, 0.056], ["Si", 0.5, 0.3331, 0.0555], ["Si", 0.6673, 0.6666, 0.0557], ["Si", 0.8319, 0.9989, 0.056], ["Si", 0.6661, 0.1668, 0.0559], ["Si", 0.8328, 0.4997, 0.0555], ["Si", 0.9998, 0.8328, 0.0554], ["Si", 0.9984, 0.3325, 0.0556], ["C", 0.1667, 0.5, 0.0699], ["C", 0.3333, 0.8333, 0.0699], ["C", 0.1667, 1.0, 0.0699], ["C", 0.3333, 0.3333, 0.0699], ["C", 0.5, 0.6667, 0.0699], ["C", 0.5, 0.1667, 0.0699], ["C", 0.6667, 0.5, 0.0699], ["C", 0.8333, 0.8333, 0.0699], ["C", 0.6667, 1.0, 0.0699], ["C", 0.8333, 0.3333, 0.0699], ["C", 0.0, 0.6667, 0.0699], ["C", 0.0, 0.1667, 0.0699], ["Si", 0.1667, 0.5, 0.112], ["Si", 0.3333, 0.8333, 0.112], ["Si", 0.1667, 1.0, 0.112], ["Si", 0.3333, 0.3333, 0.112], ["Si", 0.5, 0.6667, 0.112], ["Si", 0.5, 0.1667, 0.112], ["Si", 0.6667, 0.5, 0.112], ["Si", 0.8333, 0.8333, 0.112], ["Si", 0.6667, 1.0, 0.112], ["Si", 0.8333, 0.3333, 0.112], ["Si", 0.0, 0.6667, 0.112], ["Si", 0.0, 0.1667, 0.112], ["C", 0.1667, 0.6667, 0.126], ["C", 0.3333, 0.0, 0.126], ["C", 0.1667, 0.1667, 0.126], ["C", 0.3333, 0.5, 0.126], ["C", 0.5, 0.8333, 0.126], ["C", 0.5, 0.3333, 0.126], ["C", 0.6667, 0.6667, 0.126], ["C", 0.8333, 0.0, 0.126], ["C", 0.6667, 0.1667, 0.126], ["C", 0.8333, 0.5, 0.126], ["C", 0.0, 0.8333, 0.126], ["C", 0.0, 0.3333, 0.126], ["Si", 0.1667, 0.6667, 0.1679], ["Si", 0.3333, 0.0, 0.1679], ["Si", 0.1667, 0.1667, 0.1679], ["Si", 0.3333, 0.5, 0.1679], ["Si", 0.5, 0.8333, 0.1679], ["Si", 0.5, 0.3333, 0.1679], ["Si", 0.6667, 0.6667, 0.1679], ["Si", 0.8333, 0.0, 0.1679], ["Si", 0.6667, 0.1667, 0.1679], ["Si", 0.8333, 0.5, 0.1679], ["Si", 0.0, 0.8333, 0.1679], ["Si", 0.0, 0.3333, 0.1679], ["C", 1.0, 0.5, 0.1818], ["C", 0.1667, 0.8333, 0.1818], ["C", 0.0, 0.0, 0.1818], ["C", 0.1667, 0.3333, 0.1818], ["C", 0.3333, 0.6667, 0.1818], ["C", 0.3333, 0.1667, 0.1818], ["C", 0.5, 0.5, 0.1818], ["C", 0.6667, 0.8333, 0.1818], ["C", 0.5, 1.0, 0.1818], ["C", 0.6667, 0.3333, 0.1818], ["C", 0.8333, 0.6667, 0.1818], ["C", 0.8333, 0.1667, 0.1818], ["Si", 1.0, 0.5, 0.2239], ["Si", 0.1667, 0.8333, 0.2239], ["Si", 0.0, 0.0, 0.2239], ["Si", 0.1667, 0.3333, 0.2239], ["Si", 0.3333, 0.6667, 0.2239], ["Si", 0.3333, 0.1667, 0.2239], ["Si", 0.5, 0.5, 0.2239], ["Si", 0.6667, 0.8333, 0.2239], ["Si", 0.5, 1.0, 0.2239], ["Si", 0.6667, 0.3333, 0.2239], ["Si", 0.8333, 0.6667, 0.2239], ["Si", 0.8333, 0.1667, 0.2239], ["C", 0.1667, 0.6667, 0.2379], ["C", 0.3333, 0.0, 0.2379], ["C", 0.1667, 0.1667, 0.2379], ["C", 0.3333, 0.5, 0.2379], ["C", 0.5, 0.8333, 0.2379], ["C", 0.5, 0.3333, 0.2379], ["C", 0.6667, 0.6667, 0.2379], ["C", 0.8333, 0.0, 0.2379], ["C", 0.6667, 0.1667, 0.2379], ["C", 0.8333, 0.5, 0.2379], ["C", 0.0, 0.8333, 0.2379], ["C", 0.0, 0.3333, 0.2379], ["H", 0.1667, 0.6667, 0.2617], ["H", 0.3333, 0.0, 0.2617], ["H", 0.1667, 0.1667, 0.2617], ["H", 0.3333, 0.5, 0.2617], ["H", 0.5, 0.8333, 0.2617], ["H", 0.5, 0.3333, 0.2617], ["H", 0.6667, 0.6667, 0.2617], ["H", 0.8333, 0.0, 0.2617], ["H", 0.6667, 0.1667, 0.2617], ["H", 0.8333, 0.5, 0.2617], ["H", 0.0, 0.8333, 0.2617], ["H", 0.0, 0.3333, 0.2617], ["Ta", 0.6052, 0.1915, 0.7536], ["O", 0.0014, 0.0006, 0.646], ["O", 0.503, 0.7998, 0.9165], ["Y", 0.1992, 0.8164, 0.7462], ["O", 0.1587, 0.6404, 0.9066], ["O", 0.7559, 0.362, 0.7337], ["Y", 0.601, 0.1743, 0.8665], ["Y", 0.1998, 0.5818, 0.6806], ["O", 0.4985, 0.4996, 0.8384], ["Ta", 0.0053, 0.8311, 0.6745], ["O", 0.671, 0.3308, 0.9625], ["O", 0.7498, 0.8779, 0.7504], ["O", 0.5006, 0.5123, 0.9643], ["O", 0.2807, 0.2843, 0.8002], ["O", 0.9918, 0.4272, 0.7049], ["O", 0.1232, 0.9753, 0.7587], ["O", 0.8613, 0.8638, 0.6951], ["O", 0.714, 0.3889, 0.8832], ["O", 0.2731, 0.4178, 0.6926], ["O", 0.9014, 0.0346, 0.7965], ["Y", 0.9973, 0.8465, 0.9344], ["O", 0.3117, 0.7944, 0.7054], ["O", 0.6702, 0.3317, 0.6467], ["O", 0.3205, 0.6485, 0.9638], ["O", 0.7491, 0.6726, 0.7804], ["Ta", 0.8818, 0.2082, 0.805], ["Y", 0.5438, 0.8636, 0.7305], ["Y", 0.7505, 0.6872, 0.7326], ["O", 0.4117, 0.856, 0.7676], ["Ta", 0.3091, 0.4221, 0.8274], ["O", 0.0588, 0.3451, 0.8214], ["Y", 0.9912, 0.1674, 0.9335], ["O", 0.4993, 0.9896, 0.9644], ["O", 0.9805, 0.6994, 0.7049], ["Ta", 0.1099, 0.7297, 0.8769], ["O", 0.4845, 0.2072, 0.7795], ["Ta", 0.7494, 0.8265, 0.8014], ["O", 0.5846, 0.0865, 0.9104], ["Ta", 0.1629, 0.5099, 0.9357], ["O", 0.3202, 0.5013, 0.9163], ["O", 0.2518, 0.747, 0.8486], ["Ta", 0.9525, 0.4004, 0.7458], ["O", 0.5307, 0.6504, 0.7135], ["Ta", 0.6442, 0.9763, 0.9341], ["O", 0.3405, 0.6627, 0.6451], ["Y", 0.7289, 0.5888, 0.8652], ["Y", 0.9773, 0.0531, 0.7451], ["O", 0.8429, 0.6592, 0.9619], ["O", 0.8029, 0.1317, 0.9634], ["O", 0.3893, 0.2756, 0.6951], ["O", 0.3087, 0.1563, 0.6452], ["Ta", 0.8249, 0.0139, 0.672], ["Y", 0.3727, 0.0457, 0.9331], ["O", 0.7642, 0.1629, 0.8366], ["Y", 0.0694, 0.5678, 0.8121], ["O", 0.8699, 0.3768, 0.7885], ["O", 0.1747, 0.8566, 0.9616], ["Ta", 0.3885, 0.8254, 0.8113], ["Y", 0.8241, 0.4569, 0.6791], ["O", 0.0123, 0.5151, 0.9634], ["O", 0.4502, 0.009, 0.8266], ["O", 0.963, 0.6216, 0.8467], ["O", 0.632, 0.6195, 0.9067], ["O", 0.4911, 0.0672, 0.7237], ["O", 0.7063, 0.1099, 0.7699], ["O", 0.9871, 0.0019, 0.9646], ["O", 0.1999, 0.8076, 0.7964], ["O", 0.8448, 0.1615, 0.6453], ["O", 0.01, 0.5109, 0.6471], ["O", 0.1522, 0.347, 0.9635], ["O", 0.7118, 0.0237, 0.7006], ["O", 0.3323, 0.1695, 0.9631], ["O", 0.0884, 0.584, 0.7583], ["O", 0.6621, 0.5056, 0.7002], ["O", 0.1589, 0.0086, 0.8418], ["O", 0.0163, 0.1466, 0.6955], ["O", 0.0057, 0.2656, 0.7571], ["Ta", 0.2157, 0.122, 0.8753], ["O", 0.1929, 0.9113, 0.8968], ["O", 0.9921, 0.3632, 0.9175], ["Y", 0.3803, 0.0242, 0.6789], ["O", 0.1618, 0.841, 0.6473], ["O", 0.7981, 0.0022, 0.9118], ["O", 0.8605, 0.6785, 0.6473], ["Ta", 0.5067, 0.632, 0.9323], ["Y", 0.2652, 0.0645, 0.7992], ["O", 0.3001, 0.5946, 0.8122], ["O", 0.5027, 0.5059, 0.6468], ["O", 0.1626, 0.0067, 0.6921], ["Ta", 0.1988, 0.2118, 0.6754], ["O", 0.2293, 0.2974, 0.8621], ["O", 0.6939, 0.859, 0.6463], ["O", 0.1644, 0.3101, 0.6438], ["O", 0.089, 0.0693, 0.9074], ["O", 0.4996, 0.002, 0.6454], ["Ta", 0.484, 0.4869, 0.6881], ["O", 0.7956, 0.7891, 0.8376], ["Y", 0.8186, 0.4592, 0.929], ["O", 0.6442, 0.8162, 0.9628], ["O", 0.9229, 0.6753, 0.9002], ["O", 0.5743, 0.8237, 0.8089], ["O", 0.4034, 0.1751, 0.8864]]}, "definitions": "The barrier for holes is the channel's valence edge less the insulator's, and that for electrons is the insulator's conduction edge less the channel's. By our own rule, the glass's valence edge passes over one filled level for every 20 anions, which in oxides usually puts it 0.2 to 0.7 eV under the highest, and with nitrogen can put it further. Its conduction edge passes over up to as many empty levels that are spread over fewer than ten atoms.", "run_times": ["r²SCAN and HSE06 on the channel's crystal (8 atoms): 8 s on 16 vCPUs (Intel Xeon).", "melt, quench and vibrations of the glass with PET-MAD, 6 runs (96 atoms): 1,339 to 1,531 s each on 4 vCPUs (AMD EPYC).", "r²SCAN relaxation of the glass in the DFT code, 6 runs (96 atoms): 94 to 526 s each on 16 vCPUs (AMD EPYC, Intel Xeon).", "levels of the glass in the DFT code, once with HSE06 and twice with dielectric-dependent PBE0, 6 runs (96 atoms): 187 to 313 s each on 16 vCPUs (AMD EPYC, Intel Xeon).", "melt and quench of the insulator on the channel with PET-MAD, 10 runs (270 atoms): 645 to 1,367 s each on 16 vCPUs (AMD EPYC, Intel Xeon).", "r²SCAN relaxation of the stack in the DFT code, 10 runs (366 atoms): 173 to 616 s each on 16 vCPUs (AMD EPYC, Intel Xeon)."]}